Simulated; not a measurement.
{"formula": "Ga3Al2P3S3", "space_group": "Pmm2", "property": "point defect", "of": {"defect": "P vacancy", "site": ["P", "1c", 0.5, 0, 0.7445]}, "method": {"name": "HSE06 supercell at one k-point, with the atoms held where r²SCAN left them after a search in PBEsol, and corrected for its size", "program": "VASP 6.6.1, with our DFT code for the band gap and the permittivities, our DFT code for the step to the valence-band top, and pydefect 0.10.1 for the correction", "known_error": "Seven anion vacancies' levels were 0.5 eV from measured ones on average. Any check of this hybrid's levels against measurement, here or in the notes, used r²SCAN's step from the supercell's highest filled level to the valence-band top. None was repeated with the hybrid's own step, which is used here. That step is calculated in our DFT code, and is taken to be the same in VASP."}, "notes": ["Only the nearest neighbours are listed, so longer bonds may be left out.", "The remaining notes are on the crystal's structure and ground state.", "The gap in r²SCAN is typically 20 to 30% too narrow, by our tests."], "caution": "Some of these results are doubtful; see the notes after them.", "structure": {"cell": {"a": 3.784, "b": 11.364, "c": 5.423}, "sites": [["Ga", "1a", 0, 0, 0], ["Ga", "2h", 0.5, 0.1678, 0.492], ["Al", "2g", 0, 0.344, 0.9824], ["P", "1c", 0.5, 0, 0.7445], ["P", "2g", 0, 0.1737, 0.2393], ["S", "1b", 0, 0.5, 0.2175], ["S", "2h", 0.5, 0.3362, 0.7348]], "relaxed_in": "r²SCAN", "starting_structure": "a calculated one, made by putting other elements into a structure from the Materials Project or the Crystallography Open Database and relaxing it with the learned potential PET-OMat"}, "values": {"host_band_gap_eV": 2.67, "stable_charges": [3, 1, -1, -3], "further_charges_may_be_stable": true, "transition_levels": [{"charges": "+3/+1", "above_valence_band_eV": 0.2, "below_conduction_band_eV": 2.47}, {"charges": "+1/-1", "above_valence_band_eV": null, "below_conduction_band_eV": null}, {"charges": "-1/-3", "above_valence_band_eV": 2.32, "below_conduction_band_eV": 0.35}]}, "ground_state": {"method": "r²SCAN", "program": "our DFT code", "energy_above_hull_meV_per_atom": 37, "magnetic_order": "none"}, "notes_on_the_results": {"notes": ["Charges from +3 to −3 were calculated, in a supercell of 66 atoms whose images lie 10.8 Å apart. There, at one mean-value k-point, away from Γ, VASP relaxed 21 defect structures with PBEsol, and then, with r²SCAN, the best at each charge that the defect held. A relaxation stops, often at its first step in the second functional, once it is predicted to gain under 4 meV more in the first or 8 meV in the second, and that gain is counted. One that runs out of steps may have up to 50 meV left. The size correction (after Kumagai and Oba) uses a static permittivity of 8.6 to 10.1 by axis. Of two sites it is on the one that is lowest at a charge of +3, by 0.17 eV in PBEsol. Its other charges were started only there, and on another site its levels may differ.", "VASP then ran HSE06 on seven of the defect's structures and on the perfect cell, with the atoms held. Those are the states that were stable in r²SCAN or might become so, and the hybrid hasn't tested any other charge. The valence-band top is the perfect cell's highest level, moved by HSE06's own step from its k-point to the true top, and the gap of 2.7 eV is HSE06's by our DFT code. The step from the perfect cell's highest filled level to the valence-band top is 0.23 eV, by two HSE06 runs in our DFT code on r²SCAN's structures: the perfect supercell at its one k-point, and the crystal's own cell on a k-mesh. Having only one k-point shifts that level, usually downwards through the exact exchange, and counting the step from it cancels that error.", "As the Fermi level rises through the gap, the defect's charge goes from +3 to +1, then −1, then −3. (+3/+1) lies 0.20 eV above the valence-band top and 2.47 eV below the conduction-band bottom. It takes more than one electron at once (negative U), and there the charge +2 lies 0.12 eV higher. (−1/−3) lies 2.32 eV above the valence-band top and 0.35 eV below the conduction-band bottom. It takes more than one electron at once (negative U), and there the charge −2 lies 0.13 eV higher.", "At a charge of +3, its 4 nearest Ga (at first 2.35 Å away) move about 0.55 Å outwards. At a charge of +1, its 4 nearest Ga (at first 2.35 Å away) move by up to 0.4 Å outwards and 0.3 Å inwards. At a charge of −1, its 4 nearest Ga (at first 2.35 Å away) move about 0.35 Å inwards. At a charge of −3, one Ga atom nearby moves 1.6 Å towards the site, and then has 3 Ga at 2.48 Å and 2 P at 2.97 to 3.00 Å.", "That near the valence-band top, and at so high a charge, (+3/+1) may not lie in the gap at all, given the error of the correction for the cell's size.", "HSE06 often makes so wide a gap too narrow, by a few tenths of an eV or, in the widest, by over 2 eV, so levels may lie further from one edge or both than is given, and one just inside the true gap may be missed.", "Separate calculations, on this crystal or similar ones, suggest that, at a charge of +3, +2 or +1, the vacancy may have a lower structure than this search found, in which an atom of another element has left its own site for the empty one. So the values that this is estimated to change most aren't given, and others may be off by some tenths of an eV. The other values and notes are for the structures that were found, which may persist behind a barrier that wasn't calculated."]}, "run_times": {"this_property": ["Our DFT code, r²SCAN single point (11 atoms, 40 k-points): 10 s on 4 vCPUs (Intel Xeon).", "Our DFT code, HSE06 single point with band energies (11 atoms, 36 k-points, bands at 4 k-points): 73 s on 16 vCPUs (Intel Xeon).", "Our DFT code, r²SCAN single point with band energies (11 atoms, 96 k-points, bands at 4 k-points): 18 s on 4 vCPUs (Intel Xeon).", "Our DFT code, r²SCAN DFPT Γ-point phonons, permittivity and Born charges with their ground state (11 atoms, 64 k-points, further k-points of its own for the field's response): 59 s on 16 vCPUs (Intel Xeon).", "pydefect, finite-size charge corrections, 30 runs: 1 to 3 s each on 4 vCPUs, summing to 60 s.", "Our DFT code, HSE06 single point of the perfect supercell for the step to the valence-band top (66 atoms, 1 k-point): 19 s on 16 vCPUs (Intel Xeon).", "Our DFT code, HSE06 single point with band edges for the step to the valence-band top (11 atoms, 105 k-points): 18 s on 16 vCPUs (Intel Xeon).", "Its runs, timed or not, include those on the perfect crystal, and the semilocal search for the defect's structures."]}}